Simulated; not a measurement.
{"formula": "C12H11BrN2O", "space_group": "P-1", "property": "electric field gradients and quadrupole couplings", "method": {"name": "r²SCAN+rVV10", "program": "dft", "known_error": "In our tests on 74 crystals, 83 quadrupole couplings of various elements lay typically 10% from the measured ones, and within 25% four times in five, though small ones can be far off."}, "notes": ["The gradients are for atoms at rest. Vzz is the tensor's principal value of largest size. A coupling is the size of eQVzz/h, for the isotope's tabulated quadrupole moment Q (Stone, IAEA, INDC(NDS)-0833, 2021). A site's number counts its element's sites in the structure's order.", "Our tests had no ²H, and no ¹⁴N in a molecule. Where water or a CH₃, NH₃ or NH₄ group turns, a measured coupling is an average, and can be far smaller.", "The remaining notes are on the crystal's structure and ground state.", "In a crystal of molecules, the gap in r²SCAN+rVV10 was typically 35 to 45% narrower than by G₀W₀ in our tests."], "caution": "Some of these results are doubtful; see the notes after them.", "structure": {"cell": {"a": 7.043, "b": 7.16, "c": 11.742, "alpha": 96.66, "beta": 108.75, "gamma": 101.04}, "sites": [["C", "2i", 0.0022, 0.4786, 0.2527], ["C", "2i", 0.0344, 0.1501, 0.2053], ["C", "2i", 0.0555, 0.6981, 0.8271], ["C", "2i", 0.14, 0.7379, 0.0478], ["C", "2i", 0.1478, 0.4973, 0.3682], ["C", "2i", 0.1844, 0.1756, 0.3204], ["C", "2i", 0.2412, 0.3493, 0.4034], ["C", "2i", 0.3696, 0.1702, 0.6942], ["C", "2i", 0.4109, 0.7327, 0.9619], ["C", "2i", 0.4791, 0.7867, 0.1775], ["C", "2i", 0.4762, 0.7188, 0.8533], ["C", "2i", 0.4507, 0.2399, 0.9211], ["H", "2i", 0.0095, 0.9852, 0.8594], ["H", "2i", 0.0607, 0.4014, 0.7767], ["H", "2i", 0.2568, 0.0583, 0.3449], ["H", "2i", 0.2375, 0.0511, 0.6824], ["H", "2i", 0.3562, 0.369, 0.4937], ["H", "2i", 0.2903, 0.2345, 0.9077], ["H", "2i", 0.3051, 0.295, 0.6733], ["H", "2i", 0.4078, 0.576, 0.7943], ["H", "2i", 0.3564, 0.2561, 0.1164], ["H", "2i", 0.4248, 0.8233, 0.797], ["H", "2i", 0.4446, 0.136, 0.6293], ["O", "2i", 0.0463, 0.284, 0.9727], ["N", "2i", 0.209, 0.7239, 0.9467], ["N", "2i", 0.2837, 0.7784, 0.1628], ["Br", "2i", 0.2188, 0.7329, 0.4826]], "relaxed_in": "r²SCAN+rVV10", "starting_structure": "a measured one from the Crystallography Open Database"}, "values": {"sites": {"C1": {"Vzz_1e21_V_per_m2": 2.41, "asymmetry": 0.19}, "C2": {"Vzz_1e21_V_per_m2": 2.92, "asymmetry": 0.2}, "C3": {"Vzz_1e21_V_per_m2": -2.85, "asymmetry": 0.43}, "C4": {"Vzz_1e21_V_per_m2": -2.62, "asymmetry": 0.74}, "C5": {"Vzz_1e21_V_per_m2": -3.45, "asymmetry": 0.72}, "C6": {"Vzz_1e21_V_per_m2": 3.12, "asymmetry": 0.08}, "C7": {"Vzz_1e21_V_per_m2": 2.53, "asymmetry": 0.24}, "C8": {"Vzz_1e21_V_per_m2": -0.64, "asymmetry": 0.97}, "C9": {"Vzz_1e21_V_per_m2": -3.7, "asymmetry": 0.82}, "C10": {"Vzz_1e21_V_per_m2": 4.19, "asymmetry": 0.27}, "C11": {"Vzz_1e21_V_per_m2": 1.25, "asymmetry": 0.87}, "C12": {"Vzz_1e21_V_per_m2": 1.41, "asymmetry": 0.31}, "H1": {"Vzz_1e21_V_per_m2": 2.75, "asymmetry": 0.05, "isotope": "2H", "quadrupole_coupling_size_MHz": 0.19, "highest_NQR_line_MHz": 0.145}, "H2": {"Vzz_1e21_V_per_m2": 2.88, "asymmetry": 0.08, "isotope": "2H", "quadrupole_coupling_size_MHz": 0.199, "highest_NQR_line_MHz": 0.153}, "H3": {"Vzz_1e21_V_per_m2": 2.85, "asymmetry": 0.05, "isotope": "2H", "quadrupole_coupling_size_MHz": 0.197, "highest_NQR_line_MHz": 0.15}, "H4": {"Vzz_1e21_V_per_m2": 2.74, "asymmetry": 0.03, "isotope": "2H", "quadrupole_coupling_size_MHz": 0.189, "highest_NQR_line_MHz": 0.143}, "H5": {"Vzz_1e21_V_per_m2": 2.91, "asymmetry": 0.06, "isotope": "2H", "quadrupole_coupling_size_MHz": 0.201, "highest_NQR_line_MHz": 0.154}, "H6": {"Vzz_1e21_V_per_m2": 2.77, "asymmetry": 0.1, "isotope": "2H", "quadrupole_coupling_size_MHz": 0.191, "highest_NQR_line_MHz": 0.148}, "H7": {"Vzz_1e21_V_per_m2": 2.78, "asymmetry": 0.03, "isotope": "2H", "quadrupole_coupling_size_MHz": 0.192, "highest_NQR_line_MHz": 0.146}, "H8": {"Vzz_1e21_V_per_m2": 2.86, "asymmetry": 0.04, "isotope": "2H", "quadrupole_coupling_size_MHz": 0.198, "highest_NQR_line_MHz": 0.15}, "H9": {"Vzz_1e21_V_per_m2": 2.69, "asymmetry": 0.05, "isotope": "2H", "quadrupole_coupling_size_MHz": 0.186, "highest_NQR_line_MHz": 0.142}, "H10": {"Vzz_1e21_V_per_m2": 2.82, "asymmetry": 0.04, "isotope": "2H", "quadrupole_coupling_size_MHz": 0.195, "highest_NQR_line_MHz": 0.148}, "H11": {"Vzz_1e21_V_per_m2": 2.79, "asymmetry": 0.02, "isotope": "2H", "quadrupole_coupling_size_MHz": 0.193, "highest_NQR_line_MHz": 0.146}, "O": {"Vzz_1e21_V_per_m2": -13.9, "asymmetry": 0.43, "isotope": "17O", "quadrupole_coupling_size_MHz": 8.62, "highest_NQR_line_MHz": 2.5}, "N1": {"Vzz_1e21_V_per_m2": -6.35, "asymmetry": 0.16, "isotope": "14N", "quadrupole_coupling_size_MHz": 3.14, "highest_NQR_line_MHz": 2.48}, "N2": {"Vzz_1e21_V_per_m2": -8.12, "asymmetry": 0.14, "isotope": "14N", "quadrupole_coupling_size_MHz": 4.01, "highest_NQR_line_MHz": 3.15}, "Br": {"Vzz_1e21_V_per_m2": 73.1, "asymmetry": 0.09, "Vzz_axis": "towards a neighbouring C", "isotope": "79Br", "quadrupole_coupling_size_MHz": 546, "highest_NQR_line_MHz": 273}}}, "ground_state": {"method": "r²SCAN+rVV10", "program": "dft", "energy_above_hull_meV_per_atom": 235, "magnetic_order": "none"}, "notes_on_the_results": {"notes": ["By Löwdin's projections, Br's p orbital along the axis of Vzz holds 1.21 electrons, and the two across it 1.94 each on average. These counts move charge from anions to cations, so they compare only between sites with like neighbours, and to about 0.03 electron. In our tests such counts followed large changes of a gradient, but not always those of about 10%.", "Where the asymmetry is near 1, Vzz's sign and axis say little.", "The remaining notes are on the crystal's structure and ground state.", "Its volume ends 8% smaller than in the measured structure from which it began. The calculation leaves out thermal and zero-point expansion."]}, "run_times": {"this_property": ["r²SCAN+rVV10 single point with electric field gradients (54 atoms, 84 k-points): 31 s on 16 vCPUs (Intel Xeon).", "r²SCAN+rVV10 single point (54 atoms, 84 k-points): 63 s on 16 vCPUs (Intel Xeon).", "Together these used 25 vCPU-minutes."]}}